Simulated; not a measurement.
{"formula": "Rb2TcClF5", "space_group": "I4mm", "property": "effective masses", "method": {"name": "r²SCAN without spin–orbit coupling or phonons, as the bare bands' conductivity masses, averaged over each edge's carriers at 300 K", "program": "The DFT code and BoltzTraP2 26.3.1"}, "notes": ["A carrier's mass is the harmonic mean over directions.", "The distance to the next band is the least at one k-point, among the states within 0.1 eV of the edge.", "The moments are held in their order, which a real crystal may have lost at 300 K. Another order, even of nearly the same energy, can halve or double a heavy mass.", "Values are capped at 50 mₑ. A heavier mass is only rough, and the interpolation's noise can make it far too light.", "The remaining notes are on the crystal's structure and ground state.", "r²SCAN can choose the wrong magnetic order, or give one to a crystal that really has none."], "caution": "Some of these results are doubtful; see the notes after them.", "structure": {"cell": {"a": 6.525, "c": 8.378}, "sites": [["Rb", "4b", 0, 0.5, 0], ["Tc", "2a", 0, 0, 0.243], ["Cl", "2a", 0, 0, 0.9627], ["F", "2a", 0, 0, 0.474], ["F", "8c", 0.2106, 0.2106, 0.2453]], "relaxed_in": "r²SCAN", "starting_structure": "a calculated one from the Alexandria database"}, "values": {"electron_mass_mₑ": "over 50", "electron_masses_by_direction_mₑ": {"in the ab plane": "over 50", "along c": "over 50"}, "electron_density_of_states_mass_mₑ": 40, "effective_density_of_conduction_states_at_300_K_per_cm3": 6.2e+21, "distance_to_the_next_conduction_band_of_its_spin_eV": 0.0, "hole_mass_mₑ": 42, "hole_masses_by_direction_mₑ": {"in the ab plane": 28, "along c": "over 50"}, "hole_density_of_states_mass_mₑ": 18, "effective_density_of_valence_states_at_300_K_per_cm3": 1.9e+21, "distance_to_the_next_valence_band_of_its_spin_eV": 0.0}, "ground_state": {"method": "r²SCAN", "program": "dft", "energy_above_hull_meV_per_atom": 40, "magnetic_order": "antiferromagnetic"}, "notes_on_the_results": {"notes": ["Electrons: 250 mₑ in the ab plane and 140 along c, with a harmonic mean of 200. Their density-of-states mass, with all bands and valleys, is 39.6 mₑ. At the edge's own wavevector, the next band of its spin lies 0.01 eV higher. Among the states within 0.1 eV of the edge, that vertical distance falls to zero.", "Holes: 27.9 mₑ in the ab plane and 3200 along c, with a harmonic mean of 41.7. Their density-of-states mass, with all bands and valleys, is 18.0 mₑ. At the edge's own wavevector, the next band of its spin lies 0.13 eV lower. Among the states within 0.1 eV of the edge, that vertical distance falls to zero.", "The magnetic cell is twice as large as the crystal's primitive cell. That folds the bands, so the next band can be the same one, brought from another wavevector.", "The remaining notes are on the crystal's structure and ground state.", "Without a U, the gap in r²SCAN of a compound with moments on an open d shell can be several times too narrow."], "on_the_method": {"known_error": "We have no test on magnets or on bands as narrow as its electrons' and holes', whose masses depend strongly on the functional, and whose real carriers often hop as small polarons."}}, "run_times": {"this_property": ["r²SCAN single point with band energies, 4 runs (18 atoms, 96 k-points, spin-polarised): from 26 s (bands at 24 k-points) to 1.8 min (bands at 320 k-points) on 16 vCPUs (Intel Xeon), summing to 4.7 min.", "r²SCAN single point with band energies (18 atoms, 96 k-points, bands at 1 k-point, spin-polarised): 40 s on 4 vCPUs (Intel Xeon).", "BoltzTraP2, band interpolation and Boltzmann transport (18 atoms, 12 bands, 24 irreducible k-points): 4 s on 4 vCPUs (AMD EPYC).", "Together these used 79 vCPU-minutes."]}}